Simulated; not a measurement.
{"formula": "Ba4Sr", "space_group": "I4/m", "property": "magnetic ground state among collinear orders", "method": {"name": "r²SCAN", "program": "dft", "known_error": "On metals with no moment on V to Ni or in an f shell in our tests, it told rightly whether a magnet has a net moment or is an antiferromagnet in 4 of 7, gave moments to 7 of 18 that have no magnetic order, and made weak magnets' moments several times too large. Its competing phases and elements may have used any of our builds. Put on one zero, their energies agreed within 0.13 meV per atom in nine of ten, but about one magnetic run in fifty ended in another state."}, "notes": ["The moments are spins alone, and a site's is that within a sphere whose radius is about 0.4 of its atom's shortest bond.", "The polarisation is averaged over about 0.1 eV.", "This is the lowest state found from seven collinear starts. The list's distances and energies, per Ba, are from rougher runs with fewer k-points, on the structure relaxed from parallel spins."], "caution": "Some of these results are doubtful; see the notes after them.", "values": {"magnetic_order": "ferromagnetic", "kind_of_order_is_decided_in_this_method": true, "net_moment_μB_per_formula_unit": 0.1, "magnetisation_T": 0.004, "site_moments_μB": {"Ba": 0.06}, "spin_polarisation_at_fermi_level_percent": 51, "list_of_orders": [{"order": "parallel spins", "energy_meV_per_magnetic_atom": 0}, {"order": "no moments", "energy_meV_per_magnetic_atom": 38}]}, "structure": {"cell": {"a": 9.765, "c": 6.823}, "sites": [["Ba", "8h", 0.1997, 0.3977, 0], ["Sr", "2a", 0, 0, 0]], "relaxed_in": "r²SCAN", "starting_structure": "a calculated one from the Alexandria database"}, "ground_state": {"method": "r²SCAN", "program": "dft", "energy_above_hull_meV_per_atom": 22}, "notes_on_the_results": {"notes": ["By their coarse meshes of k-points, the list's energies can be several meV off.", "In a separate calculation of its elastic constants at 0 K, a strain lowered the structure's energy, so it came out mechanically unstable. These values are for it undistorted.", "Another structure of this formula, one from Alexandria in space group R-3m, lies 8 meV per atom below the crystal.", "DFT often gives a metal weak moments that the real one lacks, so this one's may not be real."]}}